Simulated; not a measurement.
{"formula": "HfTiCu2Sn4", "space_group": "P4mm", "property": "plasma frequency and Fermi velocity", "method": {"name": "r²SCAN", "program": "The DFT code and BoltzTraP2 26.3.1", "known_error": "In our tests on 28 metals, its plasma frequencies missed the measured ones by 13% in the median and were mostly too high, most of all in the magnets Fe and FeSn, at 1.7 and 2.6 times the measured."}, "notes": ["BoltzTraP2 interpolated the bands from 798 irreducible k-points. The sums over the Fermi surface are at 300 K, without spin–orbit coupling. The plasma frequency is Drude's, unscreened. All electrons are taken to have one mean free path λ, which isn't calculated. Correlations that make electrons heavier are left out.", "The remaining notes are on the crystal's structure and ground state.", "r²SCAN puts grey tin, the reference for Sn, about 0.1 eV per atom too far below white tin, the metal (against the real difference in Mehl et al., arXiv:2010.07168). So a metal's formation energy can be about 0.1 eV too high for each Sn atom, as our fit to measured intermetallics also finds, with a wide scatter. That changes its energy above the hull only where elemental Sn is a competing phase."], "structure": {"cell": {"a": 4.121, "c": 9.039}, "sites": [["Hf", "1a", 0, 0, 0], ["Ti", "1b", 0.5, 0.5, 0.5009], ["Cu", "2c", 0.5, 0, 0.7468], ["Sn", "1a", 0, 0, 0.57], ["Sn", "1b", 0.5, 0.5, 0.9245], ["Sn", "2c", 0.5, 0, 0.2567]], "relaxed_in": "r²SCAN", "starting_structure": "a calculated one from the Open Quantum Materials Database"}, "values": {"plasma_frequency_eV": 3.99, "rms_fermi_velocity_1e5_m_per_s": 4.53, "resistivity_times_mean_free_path_1e-16_ohm_m2": 15.1, "lowest_plasma_frequency_eV": 3.3, "highest_plasma_frequency_eV": 4.29, "resistivity_times_mean_free_path_along_best_axis_1e-16_ohm_m2": 13.5, "resistivity_times_mean_free_path_along_worst_axis_1e-16_ohm_m2": 19.6}, "ground_state": {"method": "r²SCAN", "program": "dft", "energy_above_hull_meV_per_atom": 51, "magnetic_order": "none"}, "notes_on_the_results": {"notes": ["The plasma frequency is 4.29 eV in the ab plane and 3.30 along c, with a root mean square of 3.99. On their own k-mesh, these sums have 0.57 states per eV and atom at the Fermi level.", "The resistivity times λ is 13.5 × 10⁻¹⁶ Ω m² in the ab plane and 19.6 along c, with a harmonic mean of 15.1."]}, "run_times": {"this_property": ["r²SCAN single point with band energies, 2 runs (8 atoms, 294 k-points): 35 s (bands at 60 k-points) and 49 s (bands at 126 k-points) on 4 vCPUs (Intel Xeon).", "r²SCAN single point with band energies, 5 runs (8 atoms, 294 k-points): from 23 s (bands at 312 k-points) to 47 s (bands at 798 k-points) on 16 vCPUs (Intel Xeon), summing to 2.7 min.", "BoltzTraP2, band interpolation and Boltzmann transport, 4 runs (8 atoms, 4 bands): from 3 s (60 irreducible k-points) to 6 s (798 irreducible k-points) on 4 vCPUs (Intel Xeon), summing to 16 s.", "Together these used 50 vCPU-minutes."]}}